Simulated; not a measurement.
{"formula": "Ba2PtSi3", "space_group": "Fmmm", "property": "electric field gradients and quadrupole couplings", "method": {"name": "r²SCAN", "program": "dft", "known_error": "These runs use's own PAW data, which differ from the ground state's."}, "notes": ["The gradients are for atoms at rest. Vzz is the tensor's principal value of largest size. A coupling is the size of eQVzz/h, for the isotope's tabulated quadrupole moment Q (Stone, IAEA, INDC(NDS)-0833, 2021). A site's number counts its element's sites in the structure's order.", "Spin–orbit coupling is left out, which can move the gradients at and beside Pt. In our tests it moved some heavy elements' by next to nothing, and Bi's in Bi₂Se₃ by over half.", "We haven't compared a gradient at Pt with measurement, so the known error doesn't cover it."], "caution": "Some of these results are doubtful; see the notes after them.", "structure": {"cell": {"a": 8.389, "b": 10.077, "c": 14.511}, "sites": [["Ba", "8f", 0.25, 0.25, 0.25], ["Ba", "8h", 0, 0.2475, 0], ["Pt", "8i", 0, 0, 0.167], ["Si", "8i", 0, 0, 0.3329], ["Si", "16n", 0.2494, 0, 0.0837]], "relaxed_in": "r²SCAN", "starting_structure": "a calculated one from the Alexandria database"}, "values": {"sites": {"Ba1": {"Vzz_1e21_V_per_m2": -12.4, "asymmetry": 0.14, "isotope": "137Ba", "quadrupole_coupling_size_MHz": 70.8, "highest_NQR_line_MHz": 35.5}, "Ba2": {"Vzz_1e21_V_per_m2": -9.64, "asymmetry": 0.04, "isotope": "137Ba", "quadrupole_coupling_size_MHz": 55.0, "highest_NQR_line_MHz": 27.5}, "Pt": {"Vzz_1e21_V_per_m2": 43.4, "asymmetry": 0.01, "Vzz_axis": "along b"}, "Si1": {"Vzz_1e21_V_per_m2": -1.84, "asymmetry": 0.43}, "Si2": {"Vzz_1e21_V_per_m2": -1.7, "asymmetry": 0.65}}}, "ground_state": {"method": "r²SCAN", "program": "dft", "energy_above_hull_meV_per_atom": 14, "magnetic_order": "none"}, "notes_on_the_results": {"notes": ["By Löwdin's projections in the DFT code, Pt's d orbitals hold 9.05 electrons, and dxy + dx²−y² − (dxz + dyz)/2 − dz² is −0.12, with z along the axis of Vzz. These counts move charge from anions to cations, so they compare only between sites with like neighbours, and to about 0.03 electron. A positive imbalance makes Vzz more positive, but uneven p orbitals, which aren't counted, often outweigh it.", "The gradient at Pt is what is left of large parts that cancel.", "At Ba1, Ba2, Si1 and Si2, a coarser mesh of k-points may change the gradient by up to a quarter, or by 0.04 × 10²¹ V/m² where it is small."]}, "run_times": {"this_property": ["r²SCAN single point with electric field gradients (12 atoms, 720 k-points): 55 s on 4 vCPUs (Intel Xeon).", "r²SCAN single point with electric field gradients on a coarser k-mesh as a check (12 atoms, 288 k-points): 53 s on 4 vCPUs (Intel Xeon).", "r²SCAN single point (12 atoms, 288 k-points): 10 s on 16 vCPUs (AMD EPYC).", "Together these used 9.9 vCPU-minutes."]}}